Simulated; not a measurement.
{"formula": "La2Pd4Pt2B", "space_group": "I4/mmm", "property": "relaxed structure and formation energy", "method": {"name": "r²SCAN", "program": "our DFT code", "known_error": "On alloys and other crystals with few anions or none in our tests, it missed measured formation enthalpies by 0.05 eV per atom and volumes by 1.5% on average. Its competing phases and elements may have used any of our builds. Put on one zero, their energies agreed within 0.13 meV per atom in nine of ten, but about one magnetic run in fifty ended in another state."}, "notes": ["A learned potential took the relaxation's first steps, and DFT finished it. No distortion of lower symmetry was looked for, except any that an order of spins or orbitals brings, so the crystal may be unstable against one.", "The values with spin–orbit coupling rest on a further run, with no atom moved. All the others leave it out. In our tests on six compounds, our DFT code and VASP differed by 0.01 eV per atom on average in the coupling's effect on the formation energy.", "The hull is built from a list of measured and predicted phases of these elements, in the same method. Most of those were relaxed by a learned potential and then loosely by DFT, which in a few left the potential's cell as it was.", "In our tests the cohesive energies of 22 transition metals missed by 0.4 eV per atom on average, and a compound carries its elements' errors in proportion.", "The states at the Fermi level are averaged over about 0.1 eV.", "Our list of phases has no other structure of this formula, so none was compared."], "caution": "Some of these results are doubtful; see the notes after them.", "values": {"formation_energy_eV_per_atom": -0.857, "energy_above_hull_meV_per_atom": 6, "cohesive_energy_eV_per_atom": 5.5, "band_gap_eV": 0.0, "states_at_fermi_level_per_eV_per_atom": 0.48, "unenhanced_sommerfeld_coefficient_mJ_per_K2_per_mol_of_atoms": 1.13, "density_g_per_cm3": 11.61, "volume_Å3_per_atom": 17.54, "magnetic_order": "none", "formation_energy_with_spin_orbit_eV_per_atom": -0.839, "band_gap_with_spin_orbit_eV": 0.0, "states_at_fermi_level_with_spin_orbit_per_eV_per_atom": 0.45, "dimensions_of_bonding": 3, "is_polar": false, "nearest_neighbours_Å": {"Pt–B": 2.1, "Pd–B": 2.25, "La–Pd": 3.03}, "neighbours": {"La": "8 Pd at 3.03 Å and 4 Pt at 3.04 Å [cuboctahedron]", "Pd": "1 B at 2.25 Å, 2 Pd at 2.89 Å, 2 Pt at 2.99 Å and 4 La at 3.03 Å", "Pt": "1 B at 2.10 Å, 4 Pd at 2.99 Å and 4 La at 3.04 Å", "B": "2 Pt at 2.10 Å and 4 Pd at 2.25 Å [BPt₂Pd₄ octahedron]"}, "lowest_mixture_of_other_formulas": [{"formula": "LaPd3", "space_group": "Pm-3m", "share_of_atoms": 0.527, "formation_energy_eV_per_atom": -0.82, "structure_is_from": "the Materials Project"}, {"formula": "LaPt3B", "space_group": "P4mm", "share_of_atoms": 0.37, "formation_energy_eV_per_atom": -0.98, "structure_is_by_analogy": true}, {"formula": "LaPd4B", "space_group": "Pnma", "share_of_atoms": 0.074, "formation_energy_eV_per_atom": -0.677, "structure_is_by_analogy": true}, {"formula": "LaB6", "space_group": "Pm-3m", "share_of_atoms": 0.029, "formation_energy_eV_per_atom": -0.628, "structure_is_from": "the Materials Project"}], "energy_above_that_mixture_meV_per_atom": 6}, "structure": {"cell": {"a": 6.072, "c": 8.566}, "sites": [["La", "4d", 0, 0.5, 0.25], ["Pd", "8h", 0.2622, 0.2622, 0], ["Pt", "4e", 0, 0, 0.2455], ["B", "2a", 0, 0, 0]], "relaxed_in": "r²SCAN", "before_relaxation": {"source": "a calculated one from the Alexandria database", "space_group": "I4/mmm", "cell": {"a": 6.086, "c": 8.679}, "sites": [["La", "4d", 0, 0.5, 0.25], ["Pd", "8h", 0.2611, 0.2611, 0], ["Pt", "4e", 0, 0, 0.2449], ["B", "2a", 0, 0, 0]]}}, "notes_on_the_results": {"notes": ["In a separate calculation of its elastic constants at 0 K, a strain lowered the structure's energy, so it came out mechanically unstable. These values are for it undistorted.", "The formation energy is relative to double hcp La, fcc Pd (ferromagnetic in r²SCAN, unlike the real metal; the moments lower that metal by about 10 meV per Pd atom), fcc Pt and α-rhombohedral B.", "No lower state came from starting with parallel spins."]}, "run_times": {"relaxation_and_ground_state": ["The learned potential PET-MAD, first guess at the structure, which DFT may not use (9 atoms): 12 s on 4 vCPUs (AMD EPYC).", "Our DFT code, r²SCAN single point, 5 runs (9 atoms): from 8 s (200 k-points, light settings) to 14 s (8×8×8 k-mesh) on 4 vCPUs (AMD EPYC), summing to 55 s.", "Our DFT code, r²SCAN relaxation (9 atoms, 6×6×6 k-mesh, 6 steps): 17 s on 4 vCPUs (AMD EPYC).", "Our DFT code, r²SCAN relaxation (9 atoms, 8×8×8 k-mesh, 5 steps): 11 s on 16 vCPUs (AMD EPYC).", "Our DFT code, r²SCAN single point with band energies (9 atoms, 7×7×7 k-mesh, bands at 145 k-points): 11 s on 16 vCPUs (Intel Xeon).", "Our DFT code, r²SCAN single point with density of states (9 atoms, 5×5×5 k-mesh, 10×10×10 k-mesh for the density of states): 15 s on 4 vCPUs (AMD EPYC).", "Our DFT code, r²SCAN+SOC single point with density of states (9 atoms, 5×5×5 k-mesh, 10×10×10 k-mesh for the density of states): 16 s on 16 vCPUs (AMD EPYC).", "Together these used 17 vCPU-minutes."]}}